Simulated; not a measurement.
{"formula": "V3O4F2", "space_group": "P-1", "property": "magnetic ground state among collinear orders", "method": {"name": "r²SCAN+U (U = 1 eV on V)", "program": "dft", "known_error": "On oxides and halides with a U in our tests, it told rightly whether a magnet has a net moment or is an antiferromagnet in 158 of 184, missed measured ordered moments by 0.3 μB on average, and gave an order to 10 of 11 that really have none. Its competing phases and elements may have used any of our builds. Put on one zero, their energies agreed within 0.13 meV per atom in nine of ten, but about one magnetic run in fifty ended in another state."}, "notes": ["The moments are spins alone, and a site's is that within a sphere whose radius is about 0.4 of its atom's shortest bond.", "A label such as V1 counts that element's sites, in the structure's order.", "The polarisation is averaged over about 0.1 eV."], "caution": "Some of these results are doubtful; see the notes after them.", "structure": {"cell": {"a": 5.475, "b": 5.493, "c": 7.148, "alpha": 72.97, "beta": 72.11, "gamma": 72.35}, "sites": [["V", "1a", 0, 0, 0], ["V", "1b", 0, 0, 0.5], ["V", "2i", 0.2945, 0.3699, 0.1518], ["V", "2i", 0.3528, 0.3527, 0.6689], ["O", "2i", 0.0223, 0.6436, 0.1752], ["O", "2i", 0.1085, 0.1094, 0.1955], ["O", "2i", 0.3064, 0.7074, 0.5005], ["O", "2i", 0.4337, 0.439, 0.8747], ["F", "2i", 0.2332, 0.2465, 0.4601], ["F", "2i", 0.3778, 0.9584, 0.8249]], "relaxed_in": "r²SCAN+U (U = 1 eV on V)", "starting_structure": "a calculated one from the Materials Project"}, "values": {"magnetic_order": "ferromagnetic", "kind_of_order_is_decided_in_this_method": true, "net_moment_μB_per_formula_unit": 5.0, "magnetisation_T": 0.61, "site_moments_μB": {"V1": 1.54, "V2": 1.54, "V3": 1.01, "V4": 1.42, "O1": -0.09, "O2": -0.07, "O3": -0.07, "O4": -0.07}, "spin_polarisation_at_fermi_level_percent": 100, "whole_band_gap_of_the_insulating_spin_eV": 3.97, "list_of_orders": [{"order": "parallel spins", "energy_meV_per_magnetic_atom": 0}, {"order": "spins opposed in none of the V4–V4 pairs at 2.82 Å, none of the V2–V3 pairs at 3.08 Å, all of the V1–V4 pairs at 3.14 Å, none of the V3–V4 pairs at 3.40 Å, none of the V2–V4 pairs at 3.51 Å and none at 3.55 Å", "energy_meV_per_magnetic_atom": 24}, {"order": "spins opposed in half of the V4–V4 pairs at 2.82 Å, half of the V2–V3 pairs at 3.08 Å, half of the V1–V4 pairs at 3.14 Å, none of the V3–V4 pairs at 3.40 Å, none of the V2–V4 pairs at 3.51 Å and half at 3.55 Å", "energy_meV_per_magnetic_atom": 25}, {"order": "spins opposed in all of the V4–V4 pairs at 2.82 Å, none of the V2–V3 pairs at 3.08 Å, none of the V1–V4 pairs at 3.14 Å, none of the V3–V4 pairs at 3.40 Å, all of the V2–V4 pairs at 3.51 Å and none at 3.55 Å", "energy_meV_per_magnetic_atom": 29}]}, "ground_state": {"method": "r²SCAN+U", "program": "dft", "energy_above_hull_meV_per_atom": 12}, "notes_on_the_results": {"notes": ["By their coarse meshes of k-points, the list's energies can be several meV off.", "Another structure of this formula, one from the Materials Project in space group Pmn2_1, lies 11 meV per atom below the crystal.", "This is the lowest state found from 35 collinear starts. The list's distances and energies, per V, are from rougher runs with fewer k-points, on the structure relaxed from parallel spins. The list leaves out further states, from +29 up.", "The electrons with a U may settle in several states, and this is the lowest that a search found in this cell.", "It is a half-metal, with its gap in the minority spin.", "The crystal comes out as a metal with its U, which suits insulators: a U favours moments, and an order of charges or orbitals that would open a gap can be missed."]}}